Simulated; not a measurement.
{"property": "core-level binding energies and their shifts (XPS)", "surface": "Si₀.₅Ge₀.₅(100), with OH on each dimer's Si and H on its Ge, on alternate sides of the row", "species": "Hacac (acetylacetone (enol)), after a reaction on the surface. 1 of its O is bonded to 1 Si of the surface; 1 of its C is bonded to 1 Ge of the surface. It has gone into one of the slab's bonds. Within the slab 1 Ge–Si bond opened.", "structure_from": "r²SCAN+rVV10 in our DFT code relaxed it, after a search with a learned potential. That search was for the whole adsorbate and met this product on the way, so other products may lie lower, and the barrier to it wasn't calculated. In that functional it lies at -1.02 eV from the clean slab and the free adsorbate.", "series": ["Core levels of the products of the adsorption of Hacac on the hydroxylated (100) faces of Si and Ge, changing the share of Ge", "Core levels of the products of the adsorption of Hacac on Si₀.₅Ge₀.₅(100), changing how the surface is ended"], "slab": "The slab was cut from the bulk crystal, with 7 atomic layers and an H-capped back. The lowest 2 layers and their H are held. The best arrangements from annealing with the learned potential PET-MAD-S were at most 0.01 eV lower in DFT. Here its cell has 28 Si, 28 Ge, 32 H, 6 O and 5 C in all, on 1.22 nm², which makes 0.82 of the added species per nm². The alloy is one random arrangement, with each layer half Ge and every dimer Si–Ge, whereas Ge gathers at a real face.", "definition": "A binding energy is the energy that takes one electron out of that atom's core shell, with the other electrons relaxed and the nuclei held, as in the main line of an X-ray photoelectron spectrum (XPS). It counts from the clean face's vacuum level, with the substrate's own lines held where they are on the clean face, as spectra are aligned in practice. A measured spectrum counts from the sample's Fermi level, and so lies several eV lower, so it's the distances between the lines here, the substrate's included, that compare with one. A shift is this line less the other, so that a positive one is a higher binding energy. Its initial-state part is the change in the depth of the shell's Kohn–Sham level without a hole, and its final-state part is the rest, which is negative where the hole is better screened. Satellites, multiplets and vibrations are left out.", "method": "Plane-wave PAW DFT in VASP 6.6.1, in r²SCAN, HSE06 and PBEsol, all on that one structure, with a cutoff of 450 eV, real-space projectors, Gaussian smearing of 0.05 eV, a shifted 2×2 mesh, and the Coulomb kernel cut off across the vacuum. The PAW files are Si_GW, Ge_d, H, O and C. Each energy is the difference of two self-consistent total energies, with and without the hole (ΔSCF). The hole is spherical and has no spin, and the rest of the core is frozen. The runs have no spin. The electron leaves the slab. Our own classical correction turns the thin slab, with a hole in every cell, into a thick solid with one hole. It treats the hole as a charge in a layered dielectric (after Komsa and Pasquarello, Phys. Rev. Lett. 110, 095505, 2013), whose permittivity is the slab's own answer to a field in r²SCAN. With a hole the bands' fillings are held, with few or no empty bands, so VASP's warnings of too few bands and of their order are expected. The energy is minimised until a step gains under 3 meV, or for at most 16 steps (twice, if those still gain over 30), in PBEsol from the ground state's orbitals, and then in each other functional from the last one's. That aims at the state which grows out of the ground state, though where the hole pulls an empty level down, electrons can drift into it. Ge's 3d shell is in the valence, so a hole in its 3p shell stands in for one in 3d. HSE06 took one point of that mesh, plus r²SCAN's change from there to the whole mesh. Charges are Bader's, from critic2, and count the hole's own. They're only a rough guide to a shift, since a hole makes its atom's basin swell, and the border between two atoms of one element moves easily. So a species' gain of Bader electrons overstates what the hole draws from the slab, most of all where its atom is bonded to the surface. A bond here is a distance within about 0.4 Å of the sum of two covalent radii.", "scale": "The calculation gives only differences, so each functional is made to match one measured line of each element, which no shift depends on: O 1s at 539.9 eV in H2O gas (as given by Ozaki et al., 2016); C 1s at 290.84 eV in CH4 gas (as given by Wang and Chong, 2025); Si 2p3/2 at 107.1 eV in SiH4 gas (our estimate from the 107.3 eV that Ozaki et al., 2016 give for Si 2p, which we take for the doublet's centre); Ge 3d5/2 at 36.85 eV in GeH4 gas (our estimate from the unresolved doublet's 36.9 eV in Perry and Jolly, 1973, on a later calibration).", "known_errors": "Our lab check was on bare and ended faces of Si, Ge, diamond and SiC, small organic molecules on Si and Ge, and bare III–V faces. r²SCAN missed 31 measured shifts between two lines of one element in one sample by 0.12 eV on average, or 25% of their mean size (HSE06 by 0.12 eV and PBEsol by 0.14 eV), and by 0.6 at most, and had the right sign in 24 of the 25 of 0.2 eV or more. It missed 6 distances between lines of unlike elements by 0.17 eV on average, or 0.06% (HSE06 by 0.16 eV and PBEsol by 0.24 eV), and by 0.3 at most. In a change of those from one species or surface to another it missed by 0.23 eV, or 25% of the changes' mean size. That met our own marks. On the molecules by which we chose the PAW files, r²SCAN's shifts differed on average from those of all-electron PySCF, whose whole core relaxes, by 0.03 eV for O (2%; 8 molecules; 0.05 eV in the final-state part alone), 0.05 eV for C (1%; 10 molecules; 0.03 eV in the final-state part alone), 0.18 eV for Si (7%; 6 molecules; 0.11 eV in the final-state part alone) and 0.04 eV for Ge (1%; 5 molecules; 0.10 eV in the final-state part alone). In tests on a few insulators and semiconductors, a line moved by 0.03 eV on average and 0.16 at most with the holes twice as far apart, at the same coverage (21 holes, in PBEsol); by 0.03 eV on average and 0.10 at most with a thicker slab (9 holes, in PBEsol); by 0.01 eV on average and 0.08 at most with a finer k-mesh (15 holes, in PBEsol); by 0.03 eV on average and 0.13 at most with a cutoff of 600 eV and exact projectors (9 holes, in r²SCAN). Between our thin slabs of one compound, the distance of the substrate's own lines from each other varies by up to about 0.4 eV (0.7 in SrTiO₃). No shift of a surface species from a free molecule was checked against measurements, and such a one also has the error of the face's vacuum level. The lines are for this coverage, and include the field of the species in the other cells. In three PBEsol tests outside metals, a quarter of the coverage moved a line by 0.14 to 0.37 eV, or 14 to 27% of the species' change to the vacuum level. A line also depends on its structure: bonds 0.02 Å shorter moved one molecule's Hf 4f by 0.22 eV.", "substrate": {"about": "Its own lines are of a hole on one atom near the clean slab's middle, which is only 6 Å under its outermost atoms, moved by their initial-state shifts to the mean of that element's atoms there.", "binding_energy_eV": {"Si 2p3/2": {"r²SCAN": 103.64, "HSE06": 103.74, "PBEsol": 103.76}, "Ge 3d5/2": {"r²SCAN": 33.32, "HSE06": 33.42, "PBEsol": 33.37}}, "standard_deviation_of_those_atoms'_levels_in_r²SCAN_eV": {"Si": 0.15, "Ge": 0.1}, "electronic_permittivity_in_the_slab's_middle_in_r²SCAN": 12.3, "change_of_the_vacuum_level_from_the_clean_face's_in_r²SCAN_eV": -0.01}, "lines": [{"line": "O 1s", "atom": "O1", "which_is": "O in C5H8O2, bonded to C, and to Si of the surface", "atoms_like_it_with_itself": 1, "bond_lengths_ang": {"C": [1.44], "surface Si": [1.65]}, "hydrogen_bonds": ["accepted from O, 1.79 Å from the H"], "height_over_the_clean_face's_outermost_heavy_atom_ang": -0.2, "binding_energy_eV": {"r²SCAN": 536.28, "HSE06": 536.22, "PBEsol": 536.36}, "shifts": [{"from": "free Hacac's O bonded to C", "eV": {"HSE06": -0.96, "PBEsol": -0.97}, "initial-state_part_in_r²SCAN_eV": 0.91, "final-state_part_in_r²SCAN_eV": -1.84}], "in_r²SCAN": {"bader_charge_without_and_with_the_hole_e": [-1.42, -0.84], "species'_gain_of_bader_electrons_with_the_hole": 0.33, "correction_for_the_hole's_images_already_included_eV": 2.61}}, {"line": "C 1s", "atom": "C2", "which_is": "C in C5H8O2, bonded to O and 2 C, and to Ge of the surface", "atoms_like_it_with_itself": 1, "bond_lengths_ang": {"O": [1.44], "C": [1.5, 1.52], "surface Ge": [2.04]}, "height_over_the_clean_face's_outermost_heavy_atom_ang": 0.2, "binding_energy_eV": {"r²SCAN": 290.46, "HSE06": 290.56, "PBEsol": 290.54}, "shifts": [{"from": "free Hacac's C bonded to O and 2 C (the one at 292.87 eV in r²SCAN, 1.25, 1.43 and 1.50 Å from its heavy neighbours)", "eV": {"r²SCAN": -2.4, "HSE06": -2.52, "PBEsol": -2.31}, "initial-state_part_in_r²SCAN_eV": 0.01, "final-state_part_in_r²SCAN_eV": -2.41}], "in_r²SCAN": {"bader_charge_without_and_with_the_hole_e": [0.27, -0.6], "species'_gain_of_bader_electrons_with_the_hole": 0.52, "correction_for_the_hole's_images_already_included_eV": 2.68}}, {"line": "O 1s", "atom": "O3", "which_is": "O in C5H8O2, bonded to H and C", "atoms_like_it_with_itself": 1, "bond_lengths_ang": {"H": [0.98], "C": [1.35]}, "hydrogen_bonds": ["donated to O, 1.79 Å from the H"], "height_over_the_clean_face's_outermost_heavy_atom_ang": 1.7, "binding_energy_eV": {"r²SCAN": 537.34, "HSE06": 537.3, "PBEsol": 537.34}, "shifts": [{"from": "free Hacac's O bonded to H and C", "eV": {"r²SCAN": -1.35, "HSE06": -1.36, "PBEsol": -1.38}, "initial-state_part_in_r²SCAN_eV": -0.09, "final-state_part_in_r²SCAN_eV": -1.26}], "in_r²SCAN": {"bader_charge_without_and_with_the_hole_e": [-1.24, -0.74], "species'_gain_of_bader_electrons_with_the_hole": 0.22, "correction_for_the_hole's_images_already_included_eV": 2.96}}, {"line": "C 1s", "atom": "C4", "which_is": "C in C5H8O2, bonded to O and 2 C", "atoms_like_it_with_itself": 1, "bond_lengths_ang": {"O": [1.35], "C": [1.35, 1.49]}, "height_over_the_clean_face's_outermost_heavy_atom_ang": 1.8, "doubt": "Its energy was slow to settle, probably as electrons drifted into a level that the hole pulls down. So every functional's value may include some or all of that transfer, and a measured line may be split, or lie higher. ", "binding_energy_eV": {"r²SCAN": 290.65, "HSE06": 290.73, "PBEsol": 290.67}, "shifts": [{"from": "free Hacac's C bonded to O and 2 C (the one at 292.87 eV in r²SCAN, 1.31, 1.38 and 1.49 Å from its heavy neighbours)", "eV": {"r²SCAN": -2.22, "HSE06": -2.28, "PBEsol": -2.2}, "initial-state_part_in_r²SCAN_eV": -0.52, "final-state_part_in_r²SCAN_eV": -1.7}], "in_r²SCAN": {"bader_charge_without_and_with_the_hole_e": [0.47, -0.6], "species'_gain_of_bader_electrons_with_the_hole": 0.29, "correction_for_the_hole's_images_already_included_eV": 2.94}}, {"line": "C 1s", "atom": "C5", "which_is": "C in C5H8O2, bonded to 3 H and C", "atoms_like_it_with_itself": 2, "bond_lengths_ang": {"H": [1.09, 1.09, 1.09], "C": [1.52]}, "height_over_the_clean_face's_outermost_heavy_atom_ang": 0.9, "binding_energy_eV": {"r²SCAN": 288.86, "HSE06": 288.87, "PBEsol": 288.85}, "shifts": [{"from": "free Hacac's C bonded to 3 H and C (the one at 290.88 eV in r²SCAN, 1.50 Å from its heavy neighbour)", "eV": {"r²SCAN": -2.02, "HSE06": -2.07, "PBEsol": -2.04}, "initial-state_part_in_r²SCAN_eV": -0.16, "final-state_part_in_r²SCAN_eV": -1.86}], "in_r²SCAN": {"bader_charge_without_and_with_the_hole_e": [0.01, -1.09], "species'_gain_of_bader_electrons_with_the_hole": 0.26, "range_of_the_like_atoms'_initial-state_shifts_from_this_one_eV": [0.0, 0.23], "correction_for_the_hole's_images_already_included_eV": 2.83}}, {"line": "C 1s", "atom": "C6", "which_is": "C in C5H8O2, bonded to H and 2 C", "atoms_like_it_with_itself": 1, "bond_lengths_ang": {"H": [1.09], "C": [1.35, 1.5]}, "height_over_the_clean_face's_outermost_heavy_atom_ang": 1.1, "binding_energy_eV": {"r²SCAN": 288.53, "HSE06": 288.58, "PBEsol": 288.62}, "shifts": [{"from": "free Hacac's C bonded to H and 2 C", "eV": {"r²SCAN": -1.61, "HSE06": -1.58, "PBEsol": -1.62}, "initial-state_part_in_r²SCAN_eV": 0.12, "final-state_part_in_r²SCAN_eV": -1.73}], "in_r²SCAN": {"bader_charge_without_and_with_the_hole_e": [-0.04, -1.24], "species'_gain_of_bader_electrons_with_the_hole": 0.26, "correction_for_the_hole's_images_already_included_eV": 2.94}}, {"line": "Si 2p3/2", "atom": "Si7", "which_is": "surface Si bonded to O, Si and Ge, and to O of the species", "atoms_like_it_with_itself": 1, "bond_lengths_ang": {"O": [1.65], "Si": [2.38], "Ge": [2.38], "species O": [1.65]}, "height_over_the_clean_face's_outermost_heavy_atom_ang": -1.4, "binding_energy_eV": {"r²SCAN": 105.37, "HSE06": 105.45, "PBEsol": 105.31}, "shifts": [{"from": "the substrate's own line", "eV": {"r²SCAN": 1.73, "HSE06": 1.71, "PBEsol": 1.54}, "initial-state_part_in_r²SCAN_eV": 0.97, "final-state_part_in_r²SCAN_eV": 0.76}], "in_r²SCAN": {"bader_charge_without_and_with_the_hole_e": [1.69, 1.13], "correction_for_the_hole's_images_already_included_eV": 2.42}}, {"line": "Ge 3d5/2", "atom": "Ge8", "which_is": "surface Ge bonded to H and 2 Ge, and to C of the species", "atoms_like_it_with_itself": 1, "bond_lengths_ang": {"H": [1.54], "Ge": [2.43, 2.45], "species C": [2.04]}, "height_over_the_clean_face's_outermost_heavy_atom_ang": -1.4, "binding_energy_eV": {"r²SCAN": 33.65, "HSE06": 33.75, "PBEsol": 33.67}, "shifts": [{"from": "the substrate's own line", "eV": {"r²SCAN": 0.34, "HSE06": 0.33, "PBEsol": 0.3}, "initial-state_part_in_r²SCAN_eV": 0.04, "final-state_part_in_r²SCAN_eV": 0.3}], "in_r²SCAN": {"bader_charge_without_and_with_the_hole_e": [0.62, 0.37], "correction_for_the_hole's_images_already_included_eV": 2.48}}], "agreement_of_the_functionals": {"shifts_whose_sign_they_agree_on": 8, "shifts_whose_sign_they_disagree_on": 0, "their_mean_span": "0.09 eV, or 5% of the shifts' mean size"}, "clean_face's_top_atoms'_binding_energies_in_r²SCAN_eV": ["O bonded to H and Si, 0.0 Å deep: 536.54", "Si bonded to O and 3 Ge, 1.5 Å deep: 104.56", "Ge bonded to H, 2 Ge and Si, 1.5 Å deep: 33.49", "Si bonded to O, Si and 2 Ge, 1.6 Å deep: 104.53", "Si bonded to O, 2 Si and Ge, 1.6 Å deep: 104.51", "Ge bonded to H, 2 Si and Ge, 1.6 Å deep: 33.48", "Ge bonded to H and 3 Si, 1.6 Å deep: 33.52", "Ge bonded to Si and 3 Ge, 2.7 Å deep: 33.27"], "structure": {"about": "In Å, with z along the outward normal. The atoms with lines are numbered, and the rest of the species and the slab's nearest atoms follow.", "cell_ang": [[11.067, 0.0, 0.0], [0.0, 11.067, 0.0], [0.0, 0.0, 25.0]], "atoms": ["O1 0.00 0.00 0.00", "C2 1.09 -0.85 0.39", "O3 -1.52 -0.98 1.93", "C4 -0.57 -1.94 2.00", "C5 2.10 0.01 1.13", "C6 0.57 -1.94 1.29", "Si7 -0.64 0.89 -1.24", "Ge8 2.04 -1.79 -1.15", "C -0.95 -3.00 2.97", "H 1.63 0.42 2.03", "H 2.43 0.84 0.51", "H 2.98 -0.56 1.42", "H 1.28 -2.73 1.51", "H -1.89 -3.47 2.68", "H -0.18 -3.76 3.05", "H -1.11 -2.55 3.96", "H -1.23 -0.33 1.26", "H 3.01 -2.74 -0.41", "O -1.72 1.87 -0.46", "H -1.39 2.68 -0.06", "H -0.43 -4.03 0.70", "Ge -2.04 -0.53 -2.54", "Si 0.79 2.23 -2.57", "Ge 0.63 -3.21 -2.53", "Ge 3.47 -0.39 -2.58", "O 4.93 1.00 0.18", "H 2.23 3.53 0.11", "Si 4.42 1.43 -1.34", "H -3.40 -2.12 0.10", "Ge 2.64 3.16 -1.32", "O -0.84 -4.73 0.17", "H 5.80 1.31 0.42"]}, "run_times": ["the ground state of a slab in VASP, in PBEsol and then r²SCAN, with its answer to a field (99 atoms): 857 s on 16 vCPUs (AMD EPYC).", "the ground state of a slab in VASP, in PBEsol and then r²SCAN and then HSE06 (99 atoms): 1,241 s on 16 vCPUs (Intel Xeon).", "a core hole of a slab in VASP, in PBEsol and then r²SCAN, 8 runs (99 atoms): 413 to 760 s each on 16 vCPUs (AMD EPYC, Intel Xeon).", "a core hole of a slab in VASP, in PBEsol and then r²SCAN and then HSE06, 8 runs (99 atoms): 943 to 1,289 s each on 16 vCPUs (AMD EPYC)."]}